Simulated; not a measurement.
{"title": "On fluorinated monoclinic ZrO₂(-111), with 18.0 F per nm², In(CH₃)₃ hands one CH₃ to one Zr atom, and leaves with one of the surface's halogen atoms", "sort": "barrier of a ligand exchange", "process": "A model of a step in thermal atomic layer etching. Materials and reagents are varied systematically, so this pair needn't be a known or workable etch.", "equation": "F* + In(CH₃)₃ → CH₃* + InF(CH₃)₂", "notation": "A star marks what is bound to the surface. Each gas is the one written molecule, though some would condense or form dimers, as those of Al and Ga do strongly.", "surface": "fluorinated monoclinic ZrO₂(-111), with 18.0 F per nm². The reacting atom is one of the top Zr atoms, chosen for its bonds to F. It starts with 5 F and 3 O as neighbours, of which 1 F is terminal. Only paths that hand the ligand to that atom were searched.", "series": [{"series": "On fluorides and fluorinated surfaces, In(CH₃)₃ hands one CH₃ to a metal atom, and leaves with one of the surface's halogen atoms", "what_changes": "the surface", "here": "fluorinated monoclinic ZrO₂(-111), with 18.0 F per nm²"}, {"series": "On fluorinated monoclinic ZrO₂(-111), with 18.0 F per nm², a reagent hands one CH₃ to one Zr atom, and leaves with one of the surface's halogen atoms", "what_changes": "the reagent", "here": "In(CH₃)₃"}, {"series": "On fluorinated monoclinic ZrO₂(-111), with 18.0 F per nm², M(CH₃)₃ hands one CH₃ to one Zr atom, and leaves with one of the surface's halogen atoms", "what_changes": "the central atom M", "here": "In"}], "method": {"slab": "The slab was cut from the bulk crystal, with 3 trilayers, of which the lowest is held. Some of the top layer's O were each exchanged for two F, at places that were sought with the learned potential PET-MAD and ranked in r²SCAN+rVV10. That layer is an oxyfluoride, with about a quarter of the F below the surface. Its back has the same ending, which is held too. For this record DFT relaxed all but the 48 held atoms of the slab's 132 (Zr₃₆O₄₈F₄₈), in a periodic cell of 11.97 by 12.18 Å at 114° (1.33 nm²) that is 27.5 Å high.", "dft": "Plane-wave PAW DFT, with a cutoff of 570 eV (around which the plane waves fade out), the Γ point alone, Gaussian smearing of 0.02 eV and a dipole correction. Each gas is one molecule in a box, at the same cutoff. Structures were converged on r²SCAN+rVV10's own forces, to 0.03 eV/Å unless a doubt says otherwise, by our optimiser, in which a learned potential only chooses the next point. Each energy is then a single point with a search for lower electronic states, magnetic ones included. The values in HSE06-D3(BJ), rev-vdW-DF2 and RPBE are such single points on r²SCAN+rVV10's structures, and not those methods' own minima or saddles. RPBE has no dispersion term, so can put a state that dispersion binds, as it does a large adsorbed molecule, far too high.", "search": "Paths were searched with the potential PET-MAD (PET-MAD-S 1.6, learned from r²SCAN without spin), with D3(BJ) added. From 45 choices of reacting atoms it relaxed 283 poses with the bonds half made, tried to climb from 51 of them to saddles, and drove the bonds from 52 other starts, and found 29 paths, repeats included. The choices were of these sorts: In goes to a terminal F of the same Zr atom; In goes to a terminal F that isn't bonded to that Zr atom; In goes to a bridging F of the same Zr atom; In goes to a bridging F that isn't bonded to that Zr atom. 2 of the lowest paths were then tried in DFT. The record gives one that runs downhill from the gas if there is one, and otherwise the lowest, preferring those without side reactions. Each saddle has a negative curvature in DFT, and was followed down on both sides. A lower path, or another reaction altogether, may exist. Any barrier between the gas and the path's start wasn't searched for in DFT. Where a path's products lie above its saddle, it was ranked mostly by their energy in the potential. The potential also searched for deeper bound states, from about 30 starts in which the ligand had already passed.", "zero_point_terms": "They are harmonic, from the vibrations of 15 atoms at and around the reacting bonds, with all the others held.", "warnings": "The optimiser's points go through the program's interface for dynamics, which can warn of a trajectory's energy whenever the search jumps to an unrelated structure. A real change of electronic state at a given structure shows against its single point, and is then listed as a doubt."}, "known_errors": ["This sort missed our check against the temperatures at which chlorosilanes begin to exchange Cl for F on fluoride powders, which tests only an order. Over 14 cases, the path's highest point over the free reagent in r²SCAN+rVV10 put 16 of 22 like pairs (73%) in the measured order, where the mark was 75% and chance gives 50%. No other reagent or sort of surface was tested. Si(CH₃)₄, which doesn't react, lay above SiCl₄ on 5 of the 5 fluorides that have both values, where the mark was 5 of 6. No single step's measured barrier was found.", "A search with twice the effort and another seed led DFT to a highest saddle or a product over 0.1 eV lower in 8 of 28 repeated cases (by up to 1.19 eV), and to another sort of outcome in 3. On bare oxides alone, it found a lower one in 4 of 7. A finer k-mesh changed 14 cases' energies by 0.003 eV on average (0.4% of their mean size), and by at most 0.01.", "Molecules and crystals passed our check of the changes between like cases, against measured or tabulated enthalpies, which include the vibrations that these energies lack. r²SCAN+rVV10's mean errors, with their shares of the enthalpies' mean size, were 0.17 eV (5%) for 19 sublimations of halides, 0.10 eV (9%) for 13 gaseous dimers and adducts, 0.31 eV (33%) for 9 gas reactions that each exchange two to four F for Cl (half of it from InF₃ alone) and 0.33 eV (35%) for 4 reactions that form gaseous acetylacetonates. In the first two groups its values mostly lie above the enthalpies. On r²SCAN+rVV10's structures the four shares were 4, 8, 50 and 52% in HSE06-D3(BJ); 11, 10, 39 and 46% in rev-vdW-DF2; 43, 42, 41 and 53% in RPBE; 4, 5, 35 and 24% in ωB97M-V.", "Energies are electronic ones, extrapolated to no smearing, with no zero-point, thermal or entropy terms and no spin–orbit coupling. They hold for this slab and coverage, and the slab's size wasn't varied for this case."], "doubts": ["Some of these results are doubtful; see the notes after them."], "reacting_bonds": {"site_and_mechanism": "In goes to a terminal F of the same Zr atom", "bonds_to_form": ["C138–Zr112", "In133–F131"], "bonds_to_break": ["In133–C138"], "bonds_free_to_break_or_stay": ["F131–Zr112"]}, "outcome": "One saddle was found on the path. This path's largest rise is from the path's start to the products apart. Off this path, a larger rise is the leaving molecule's desorption (with any later settling of the surface), after the exchange, from the most strongly bound state that a separate search found.", "values": [{"quantity": "barrier", "definition": "The energy of the saddle less that of the path's start.", "eV": {"r²SCAN+rVV10": 0.42, "HSE06-D3(BJ)": 0.47, "rev-vdW-DF2": 0.44, "RPBE": 0.68}, "agreement": "The slab's 3 methods with dispersion span 0.05 eV, or 12% of r²SCAN+rVV10's value.", "zero_point_term_to_add_eV": {"r²SCAN+rVV10": 0.04}}, {"quantity": "saddle's energy from the gas", "definition": "The energy of the saddle less that of the reactants apart. It's negative where the saddle lies below the gas's level.", "eV": {"r²SCAN+rVV10": -0.21, "HSE06-D3(BJ)": -0.22, "rev-vdW-DF2": -0.01, "RPBE": 0.99}, "agreement": "The slab's 3 methods with dispersion agree on the sign, and span 0.21 eV, or 100% of r²SCAN+rVV10's value. RPBE, without dispersion, has the opposite sign to r²SCAN+rVV10.", "zero_point_term_to_add_eV": {"r²SCAN+rVV10": 0.07}}, {"quantity": "reverse barrier", "definition": "The energy of the saddle less that of the path's end.", "eV": {"r²SCAN+rVV10": 0.16, "HSE06-D3(BJ)": 0.18, "rev-vdW-DF2": 0.2, "RPBE": 0.27}, "agreement": "The slab's 3 methods with dispersion span 0.04 eV, or 25% of r²SCAN+rVV10's value.", "zero_point_term_to_add_eV": {"r²SCAN+rVV10": -0.02}}, {"quantity": "largest rise", "definition": "Each method's own largest rise from one state to a later one, between the reactants and the products, among the path's states that it calculated. In r²SCAN+rVV10 it's from the path's start to the products apart.", "eV": {"r²SCAN+rVV10": 1.62, "HSE06-D3(BJ)": 1.65, "rev-vdW-DF2": 1.41, "RPBE": 1.09}, "agreement": "The slab's 3 methods with dispersion span 0.24 eV, or 15% of r²SCAN+rVV10's value.", "zero_point_term_to_add_eV": {"r²SCAN+rVV10": -0.03}}, {"quantity": "adsorption energy", "definition": "The energy of the path's start less that of the reactants apart. It's negative where the gas binds, before it reacts. Only places near the reacting sites were searched.", "eV": {"r²SCAN+rVV10": -0.63, "HSE06-D3(BJ)": -0.69, "rev-vdW-DF2": -0.44, "RPBE": 0.31}, "agreement": "The slab's 3 methods with dispersion agree on the sign, and span 0.25 eV, or 40% of r²SCAN+rVV10's value. RPBE, without dispersion, has the opposite sign to r²SCAN+rVV10.", "zero_point_term_to_add_eV": {"r²SCAN+rVV10": 0.03}}, {"quantity": "reaction energy", "definition": "The energy of the products apart less that of the reactants apart. It's negative where the step releases energy. The surface after was relaxed from this path's end, and may not be in its lowest form.", "eV": {"r²SCAN+rVV10": 0.99, "HSE06-D3(BJ)": 0.96, "rev-vdW-DF2": 0.97, "RPBE": 1.09}, "agreement": "The slab's 3 methods with dispersion agree on the sign, and span 0.03 eV, or 3% of r²SCAN+rVV10's value. RPBE, without dispersion, has the same sign as r²SCAN+rVV10.", "zero_point_term_to_add_eV": {"r²SCAN+rVV10": 0.01}}, {"quantity": "reaction energy before anything leaves", "definition": "The energy of the path's end less that of the reactants apart.", "eV": {"r²SCAN+rVV10": -0.36, "HSE06-D3(BJ)": -0.4, "rev-vdW-DF2": -0.21, "RPBE": 0.72}, "agreement": "The slab's 3 methods with dispersion agree on the sign, and span 0.19 eV, or 53% of r²SCAN+rVV10's value. RPBE, without dispersion, has the opposite sign to r²SCAN+rVV10.", "zero_point_term_to_add_eV": {"r²SCAN+rVV10": 0.09}}, {"quantity": "desorption energy of what leaves", "definition": "The energy of the products apart less that of the path's end. It includes the surface's relaxation afterwards, and no barrier to it was searched for.", "eV": {"r²SCAN+rVV10": 1.35, "HSE06-D3(BJ)": 1.36, "rev-vdW-DF2": 1.17, "RPBE": 0.37}, "agreement": "The slab's 3 methods with dispersion agree on the sign, and span 0.19 eV, or 14% of r²SCAN+rVV10's value. RPBE, without dispersion, has the same sign as r²SCAN+rVV10.", "zero_point_term_to_add_eV": {"r²SCAN+rVV10": -0.08}}, {"quantity": "energy of the deepest bound state that a separate search found", "definition": "From the reactants apart. The potential proposed it, and DFT relaxed it. The way into it wasn't calculated. In it the exchange is done, and the molecule that is to leave is still adsorbed. It has the bonds Zr103–F131 2.05, Zr112–C138 2.21, F128–In133 2.25, F131–In133 2.30, In133–C134 2.12 and In133–C142 2.12 Å.", "eV": {"r²SCAN+rVV10": -1.43, "HSE06-D3(BJ)": -1.58, "rev-vdW-DF2": -1.13, "RPBE": 0.1}, "agreement": "The slab's 3 methods with dispersion agree on the sign, and span 0.45 eV, or 31% of r²SCAN+rVV10's value. RPBE, without dispersion, has the opposite sign to r²SCAN+rVV10."}, {"quantity": "rise from that state", "definition": "The energy of the leaving gas and the surface after the step, less that state's. It is the leaving molecule's desorption (with any later settling of the surface), after the exchange, from the most strongly bound state that a separate search found. It matters only if the molecule reaches that state. The other values count from the path's own states.", "eV": {"r²SCAN+rVV10": 2.42, "HSE06-D3(BJ)": 2.54, "rev-vdW-DF2": 2.09, "RPBE": 0.99}, "agreement": "The slab's 3 methods with dispersion span 0.45 eV, or 19% of r²SCAN+rVV10's value."}], "rate_constants": {"about": "log₁₀ of rates in s⁻¹ over one saddle at one site, by harmonic transition-state theory. Each takes its method's energies, and r²SCAN+rVV10's quantum vibrations of the atoms that the zero-point terms cover, with those under 50 cm⁻¹ raised to that. The spread is that of the methods with dispersion. It isn't the whole error, since tunnelling, other paths, anharmonic motion and the other atoms' entropy are left out. None is given where a barrier is too low for the theory, or from a molecule that the method binds by under 3kT. They haven't been checked against measurements, and aren't rates of growth or etching.", "tables": [{"of": "From the gas over the saddle. It's for a free site and an ideal gas at 1 Torr, and holds while adsorbed molecules mostly desorb again. None is given where they would mostly fill the site. The products lie above this saddle, so the whole step can be far slower.", "rates": [{"celsius": 150, "log10_per_second": {"r²SCAN+rVV10": 0.5, "HSE06-D3(BJ)": 0.7, "rev-vdW-DF2": -1.8, "RPBE": -13.8}, "spread_in_decades": 2.5}, {"celsius": 250, "log10_per_second": {"r²SCAN+rVV10": 0.3, "HSE06-D3(BJ)": 0.4, "rev-vdW-DF2": -1.6, "RPBE": -11.3}, "spread_in_decades": 2.0}, {"celsius": 350, "log10_per_second": {"r²SCAN+rVV10": 0.2, "HSE06-D3(BJ)": 0.3, "rev-vdW-DF2": -1.5, "RPBE": -9.6}, "spread_in_decades": 1.8}]}, {"of": "From the path's start over the saddle. The molecule can desorb instead, so this doesn't rank gases by how readily they react. The products lie above this saddle, so the whole step can be far slower.", "rates": [{"celsius": 150, "log10_per_second": {"r²SCAN+rVV10": 5.8, "HSE06-D3(BJ)": 5.2, "rev-vdW-DF2": 5.7, "RPBE": null}, "spread_in_decades": 0.6}, {"celsius": 250, "log10_per_second": {"r²SCAN+rVV10": 6.8, "HSE06-D3(BJ)": 6.4, "rev-vdW-DF2": 6.7, "RPBE": null}, "spread_in_decades": 0.4}, {"celsius": 350, "log10_per_second": {"r²SCAN+rVV10": 7.5, "HSE06-D3(BJ)": 7.1, "rev-vdW-DF2": 7.4, "RPBE": null}, "spread_in_decades": 0.4}]}, {"of": "Backwards from the path's end over the saddle. The molecule can desorb instead, so this doesn't rank gases by how readily they react.", "rates": [{"celsius": 150, "log10_per_second": {"r²SCAN+rVV10": 11.1, "HSE06-D3(BJ)": 10.8, "rev-vdW-DF2": 10.6, "RPBE": 9.7}, "spread_in_decades": 0.5}, {"celsius": 250, "log10_per_second": {"r²SCAN+rVV10": 11.5, "HSE06-D3(BJ)": 11.2, "rev-vdW-DF2": 11.0, "RPBE": 10.3}, "spread_in_decades": 0.5}, {"celsius": 350, "log10_per_second": {"r²SCAN+rVV10": 11.7, "HSE06-D3(BJ)": 11.5, "rev-vdW-DF2": 11.3, "RPBE": 10.7}, "spread_in_decades": 0.4}]}]}, "states": {"about": "All of these are r²SCAN+rVV10's, unless a key names another method. An atom's number is its place in the cell, and a bonded neighbour is any atom within about 1.3 times the sum of the covalent radii, which at a saddle can be a mere contact. Energies count from the surface before the step, with any arriving gas far away. An imaginary wavenumber is from DFT's curvature along a direction that the optimiser's model gave, so its size is a lower limit. Stiff vibrations are the harmonic ones above 1300 cm⁻¹, of the atoms around the reacting bonds alone. A slab's gap and edges are those of the whole thin slab at its k-points, surface states and underside included, so they aren't the material's own. Where a molecule has no bound empty level, its LUMO is a state of its box. The dipole is the whole cell's, and is positive where its positive end is on top.", "in_order": [{"state": "the surface before the step", "is": "a minimum", "lengths_Å": {"F131–Zr112": 1.89}, "bonded_neighbours_Å": {"Zr112": "F131 1.89, F102 2.20, F118 2.23, F121 2.33, F117 2.41, O109 2.03, O88 2.17, O86 2.19", "F131": "Zr112 1.89"}, "bader_charges_e": {"Zr112": 2.78, "F131": -0.65}, "gap_eV": {"r²SCAN+rVV10": 4.72, "HSE06-D3(BJ)": 5.87}, "band_edges_from_the_vacuum_eV": {"r²SCAN+rVV10": {"highest_filled": -9.63, "lowest_empty": -4.91}, "HSE06-D3(BJ)": {"highest_filled": -10.51, "lowest_empty": -4.64}}, "dipole_e_Å": 0.02}, {"state": "the arriving gas", "is": "a molecule of InC₃H₉", "lengths_Å": {"In133–C138": 2.17}, "bonded_neighbours_Å": {"In133": "C134 2.17, C138 2.17, C142 2.17", "C138": "H141 1.09, H140 1.09, H139 1.09, In133 2.17"}, "bader_charges_e": {"In133": 1.23, "C138": -0.38}, "homo_lumo_gap_eV": {"r²SCAN+rVV10": 4.75, "HSE06-D3(BJ)": 5.39}}, {"state": "the path's start", "is": "a minimum", "energy_eV": -0.63, "lengths_Å": {"C138–Zr112": 3.94, "In133–F131": 2.52, "In133–C138": 2.19, "F131–Zr112": 1.93}, "bonded_neighbours_Å": {"Zr112": "F131 1.93, F102 2.19, F118 2.23, F121 2.31, F117 2.42, O109 2.03, O88 2.14, O86 2.17", "F131": "Zr112 1.93, In133 2.52", "In133": "C134 2.17, C142 2.17, C138 2.19, F131 2.52", "C138": "H141 1.09, H140 1.09, H139 1.09, In133 2.19"}, "bader_charges_e": {"Zr112": 2.79, "F131": -0.7, "In133": 1.29, "C138": -0.39, "sum over the atoms from the gas": 0.04}, "gap_eV": {"r²SCAN+rVV10": 1.13, "HSE06-D3(BJ)": 1.91}, "dipole_e_Å": -0.01}, {"state": "the saddle", "is": "a saddle", "energy_eV": -0.21, "lengths_Å": {"C138–Zr112": 2.63, "In133–F131": 2.21, "In133–C138": 2.41, "F131–Zr112": 2.0}, "angles_deg": {"In133–C138–Zr112": 87, "F131–Zr112–C138": 78, "C138–In133–F131": 79, "Zr112–F131–In133": 111}, "imaginary_wavenumber_per_cm": 40, "bonded_neighbours_Å": {"Zr112": "F131 2.00, F118 2.15, F121 2.20, F102 2.31, F117 2.48, O109 2.06, O86 2.35, O88 2.38, C138 2.63", "F131": "Zr112 2.00, In133 2.21", "In133": "C134 2.13, C142 2.13, C138 2.41, F131 2.21", "C138": "H140 1.09, H141 1.09, H139 1.11, In133 2.41, Zr112 2.63"}, "bader_charges_e": {"Zr112": 2.73, "F131": -0.73, "In133": 1.36, "C138": -0.51}, "gap_eV": {"r²SCAN+rVV10": 2.77, "HSE06-D3(BJ)": 3.58}, "dipole_e_Å": 0.7, "other_bonds_since_the_reactants": "Zr107–F125 parted"}, {"state": "the path's end", "is": "a minimum", "energy_eV": -0.36, "lengths_Å": {"C138–Zr112": 2.33, "In133–F131": 2.15, "In133–C138": 2.86, "F131–Zr112": 2.06}, "bonded_neighbours_Å": {"Zr112": "F131 2.06, F118 2.17, F121 2.26, F102 2.34, F117 2.44, O109 2.07, O86 2.37, O88 2.41, C138 2.33", "F131": "Zr112 2.06, In133 2.15", "In133": "C134 2.11, C142 2.12, F131 2.15", "C138": "H141 1.09, H139 1.10, H140 1.10, Zr112 2.33"}, "bader_charges_e": {"Zr112": 2.65, "F131": -0.75, "In133": 1.37, "C138": -0.37}, "gap_eV": {"r²SCAN+rVV10": 2.96, "HSE06-D3(BJ)": 3.85}, "dipole_e_Å": 1.17, "other_bonds_since_the_reactants": "Zr107–F125 parted"}, {"state": "the surface after the step", "is": "a minimum", "lengths_Å": {"C138–Zr112": 2.21}, "stiff_vibrations_per_cm": [1412, 1415, 2992, 3085, 3132], "bonded_neighbours_Å": {"Zr112": "O109 2.03, O88 2.19, O86 2.23, F102 2.20, F118 2.24, F121 2.35, F117 2.37, C138 2.21", "C138": "H140 1.09, H139 1.09, H141 1.10, Zr112 2.21"}, "bader_charges_e": {"Zr112": 2.61, "C138": -0.47}, "gap_eV": {"r²SCAN+rVV10": 2.61, "HSE06-D3(BJ)": 3.54}, "band_edges_from_the_vacuum_eV": {"r²SCAN+rVV10": {"highest_filled": -7.33, "lowest_empty": -4.72}, "HSE06-D3(BJ)": {"highest_filled": -7.98, "lowest_empty": -4.44}}, "dipole_e_Å": 0.16}, {"state": "the leaving gas", "is": "a molecule of InC₂H₆F", "lengths_Å": {"In133–F131": 1.99}, "bonded_neighbours_Å": {"F131": "In133 1.99", "In133": "F131 1.99, C142 2.13, C134 2.13"}, "bader_charges_e": {"F131": -0.77, "In133": 1.41}, "homo_lumo_gap_eV": {"r²SCAN+rVV10": 5.31, "HSE06-D3(BJ)": 6.0}}]}, "structures": {"about": "Positions in Å of the reacting groups and the atoms that hold them, with the vacuum along +z. The minima and saddles are r²SCAN+rVV10's. The slab is periodic in its plane, so two bonded atoms may be printed a cell apart.", "the path's start": "Zr112 -1.42 3.38 15.07; F131 -1.09 3.93 16.89; In133 -1.97 3.03 19.07; C134 -0.21 3.68 20.16; H135 0.62 3.77 19.46; H136 -0.37 4.64 20.65; H137 0.06 2.95 20.92; C138 -1.85 1.02 18.20; H139 -1.80 0.27 18.98; H140 -2.72 0.79 17.58; H141 -0.93 0.94 17.62; C142 -3.82 4.16 18.98; H143 -3.67 5.05 18.37; H144 -4.62 3.57 18.53; H145 -4.13 4.48 19.97", "the saddle": "Zr112 -1.40 3.33 15.38; F131 -0.77 4.53 16.85; In133 -1.51 3.82 18.81; C134 0.39 3.62 19.76; H135 1.12 3.42 18.98; H136 0.67 4.53 20.28; H137 0.38 2.79 20.46; C138 -1.71 1.81 17.51; H139 -1.49 1.58 18.57; H140 -2.72 1.44 17.36; H141 -0.98 1.13 17.06; C142 -3.48 4.66 18.86; H143 -3.53 5.48 18.14; H144 -4.20 3.90 18.57; H145 -3.72 5.04 19.84", "the path's end": "Zr112 -1.41 3.35 15.38; F131 -0.75 4.56 16.90; In133 -1.18 4.51 19.01; C134 0.71 3.90 19.74; H135 1.36 3.81 18.87; H136 1.11 4.63 20.44; H137 0.62 2.93 20.23; C138 -1.67 2.20 17.39; H139 -0.70 2.19 17.91; H140 -2.45 2.73 17.96; H141 -2.01 1.17 17.36; C142 -3.08 5.45 18.91; H143 -2.96 6.42 18.41; H144 -3.74 4.83 18.32; H145 -3.50 5.61 19.90", "the deeper bound state": "O86 -0.19 2.77 13.37; O88 -3.09 3.78 13.65; F102 -0.10 5.10 14.53; Zr103 -1.77 -0.33 14.85; O109 -2.19 1.59 14.72; Zr112 -1.41 3.44 15.11; F117 -2.43 5.50 15.42; F118 0.32 2.20 15.75; F121 -3.50 3.29 16.00; F128 -4.80 1.07 16.26; F131 -2.51 -0.03 16.73; In133 -4.21 0.23 18.27; C134 -4.07 2.19 19.05; H135 -5.03 2.68 18.83; H136 -3.90 2.19 20.12; H137 -3.28 2.74 18.54; C138 -1.10 3.79 17.27; H139 -1.84 4.47 17.70; H140 -1.19 2.81 17.74; H141 -0.10 4.16 17.46; C142 -4.58 -1.84 18.49; H143 -4.47 -2.10 19.54; H144 -5.60 -2.07 18.17; H145 -3.87 -2.41 17.90"}, "notes_on_the_results": {"doubts": ["The highest saddle lies 1.0 eV above the top of the potential's best path. Either the potential is that far off here, or DFT has lost a lower route."]}, "run_times": ["search for a molecule's low forms with the learned potential OrbMol-v2, 2 runs (10 to 13 atoms): 16 to 18 s each on 8 vCPUs (AMD EPYC).", "search for the step's paths with the learned potential PET-MAD and D3(BJ) (145 atoms): 24,264 s on 16 vCPUs (AMD EPYC).", "r²SCAN+rVV10 relaxation, with the learned potential PET-MAD choosing the steps, 11 runs (132 to 145 atoms): 41 to 713 s each on 16 vCPUs (AMD EPYC, Intel Xeon).", "r²SCAN+rVV10 single point, with a search for lower electronic states, 14 runs (132 to 145 atoms): 85 to 414 s each on 16 vCPUs (AMD EPYC, Intel Xeon, Intel Xeon 6975P-C, Intel Xeon Platinum 8488C).", "r²SCAN+rVV10 relaxation of a molecule in the DFT code, with the learned potential PET-MAD choosing the steps, 3 runs (10 to 13 atoms): 26 to 102 s each on 8 vCPUs (AMD EPYC, Intel Xeon).", "r²SCAN+rVV10 single point of a molecule in the DFT code, with a search for lower electronic states, 5 runs (10 to 13 atoms): 39 to 78 s each on 8 vCPUs (AMD EPYC, Intel Xeon).", "r²SCAN+rVV10 search for saddles and their ends in the DFT code, with the learned potential PET-MAD choosing the steps (145 atoms): 4,720 s on 16 vCPUs (AMD EPYC).", "rev-vdW-DF2 single point of a molecule in the DFT code, with a search for lower electronic states, 4 runs (10 to 13 atoms): 19 to 43 s each on 8 vCPUs (AMD EPYC).", "RPBE single point of a molecule in the DFT code, with a search for lower electronic states, 4 runs (10 to 13 atoms): 10 to 28 s each on 8 vCPUs (AMD EPYC).", "HSE06-D3(BJ) single point of a molecule in the DFT code, with a search for lower electronic states, 3 runs (10 to 13 atoms): 25 to 63 s each on 8 vCPUs (AMD EPYC).", "rev-vdW-DF2 single point, with a search for lower electronic states, 4 runs (132 to 145 atoms): 43 to 94 s each on 16 vCPUs (AMD EPYC).", "RPBE single point, with a search for lower electronic states, 4 runs (132 to 145 atoms): 34 to 79 s each on 16 vCPUs (AMD EPYC).", "HSE06-D3(BJ) single point, with a search for lower electronic states, 3 runs (132 to 135 atoms): 19 to 31 s each on one H200.", "rev-vdW-DF2 single points on 4 structures in the DFT code, with a search for lower electronic states (145 atoms): 385 s on 16 vCPUs (Intel Xeon).", "RPBE single points on 4 structures in the DFT code, with a search for lower electronic states (145 atoms): 243 s on 16 vCPUs (AMD EPYC).", "HSE06-D3(BJ) single points on 4 structures in the DFT code, with a search for lower electronic states (145 atoms): 102 s on one H100.", "r²SCAN+rVV10 force constants by finite differences in the DFT code, 5 runs (132 to 145 atoms): 98 to 4,475 s each on 16 vCPUs (AMD EPYC, Intel Xeon).", "r²SCAN+rVV10 force constants by finite differences in the DFT code, 2 runs (10 to 13 atoms): 319 to 560 s each on 8 vCPUs (AMD EPYC).", "search for bound states with the learned potential PET-MAD and D3(BJ) (145 atoms): 364 s on 16 vCPUs (Intel Xeon).", "HSE06-D3(BJ) single point, with a search for lower electronic states (145 atoms): 34 s on one H100.", "ωB97M-V single point, with a search for lower electronic states (145 atoms): 62 s on one H100.", "ωB97M-V single point, with a search for lower electronic states, 2 runs (132 to 135 atoms): 46 to 62 s each on one H200.", "search for low forms with the learned potential PET-MAD and D3(BJ) (135 atoms): 1,459 s on 16 vCPUs (AMD EPYC).", "r²SCAN+rVV10 relaxation of a molecule in the DFT code, with the learned potential OrbMol-v2 choosing the steps, 2 runs (10 to 13 atoms): 21 to 29 s each on 16 vCPUs (AMD EPYC).", "HSE06-D3(BJ) single point of a molecule in the DFT code, with a search for lower electronic states (13 atoms): 15 s on one H200.", "ωB97M-V single point of a molecule in the DFT code, with a search for lower electronic states, 2 runs (10 to 13 atoms): 16 to 29 s each on one H200.", "a run of the DFT code that needed more memory (10 atoms): 86 s on 8 vCPUs (AMD EPYC)."]}